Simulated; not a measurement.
{"material": "Pt(111) on CoSi(001) (FeSi structure)", "family": "metal films on ceramics with which they would react", "design": {"metal": "Pt(111)", "substrate": "CoSi(001)"}, "interface": "Pt(111) on CoSi(001) (FeSi structure)", "metal_structure": "fcc", "model": "A clean film on a clean face, at 0 K. It is strained to a common cell with at least six of its atoms to a layer, and never to a smaller one or a multiple of that, even where the two lattices match, so it usually meets the face at many different sites. The work of adhesion is the work to part them, or twice the metal's surface energy if that is less. The contact angle follows from it by the Young–Dupré equation.", "method": "r²SCAN+rVV10 with PAW at 450 eV, in the DFT code. The learned potential PET-MAD searched for the face's reconstruction and the film's placing, and DFT relaxed the lowest that it found, with the ceramic's lower half held and the film's outer layers rigid. There is no dipole correction. Each material's crystal and surface energy, and an insulator's band edges, were calculated once beforehand, and aren't among this design's timed runs.", "check_against_measurements": {"summary": "This method failed its check. On 45 pairs that would react, changes in the work of adhesion were 1.3 J/m² from those of liquid drops, mostly read at second hand, where 0.45 was allowed and predicting none gives 0.94. Under half of the large changes had the right sign. The drops' works were divided by 0.78, for temperature. A real drop lies on the products of its reaction, while this film lies on the unreacted crystal. The angle was not scored, and the height and any barrier are unchecked.", "properties": {}}, "work_of_adhesion_J_per_m2": 3.85, "work_to_part_J_per_m2": 3.85, "work_to_part_before_sides_relax_J_per_m2": 4.23, "work_to_part_by_PET_MAD_J_per_m2": 3.14, "given_back_as_sides_relax_J_per_m2": {"film": 0.31, "ceramic": 0.07}, "contact_angle_degrees": 34, "metal_surface_energy_J_per_m2": 2.1, "ceramic_surface_energy_mean_of_both_faces_J_per_m2": 2.4, "first_layer_above_highest_ceramic_atom_angstrom": 1.9, "first_layer_to_nearest_ceramic_atom": {"Pt–Co": {"least_angstrom": 2.41, "mean_angstrom": 2.63, "film_atoms": 15, "film_atoms_near_the_least": 13, "near_means_within_angstrom": 0.35}, "Pt–Si": {"least_angstrom": 2.29, "mean_angstrom": 2.58, "film_atoms": 15, "film_atoms_near_the_least": 10, "near_means_within_angstrom": 0.35}}, "in_the_top_angstrom_of_a_cell_of_the_bare_face": "2 Si and 2 Co", "area_angstrom2": 95.7, "film_principal_strains": [-0.0031, -0.0407], "angle_as_laid_between_film_shortest_in_plane_bond_and_face_shortest_repeat_degrees": 12.5, "k_mesh": [3, 3, 1], "crystals": ["CoSi is indexed in P213, with a = 4.376 Å, as DFT relaxed it. It started from the Crystallography Open Database's entry 1010036, which PET-MAD relaxed first."], "structure_relaxed_by_PET_MAD": {"cell_angstrom": [[4.376, 8.751, 0.0], [-8.751, 4.376, 0.0], [0.0, 0.0, 27.415]], "elements": ["Co", "Co", "Co", "Co", "Co", "Si", "Si", "Si", "Si", "Si", "Si", "Si", "Si", "Si", "Si", "Co", "Co", "Co", "Co", "Co", "Co", "Co", "Co", "Co", "Co", "Si", "Si", "Si", "Si", "Si", "Si", "Si", "Si", "Si", "Si", "Co", "Co", "Co", "Co", "Co", "Co", "Co", "Co", "Co", "Co", "Si", "Si", "Si", "Si", "Si", "Si", "Si", "Si", "Si", "Si", "Co", "Co", "Co", "Co", "Co", "Co", "Co", "Co", "Co", "Co", "Si", "Si", "Si", "Si", "Si", "Si", "Si", "Si", "Si", "Si", "Co", "Co", "Co", "Co", "Co", "Pt", "Pt", "Pt", "Pt", "Pt", "Pt", "Pt", "Pt", "Pt", "Pt", "Pt", "Pt", "Pt", "Pt", "Pt", "Pt", "Pt", "Pt", "Pt", "Pt", "Pt", "Pt", "Pt", "Pt", "Pt", "Pt", "Pt", "Pt", "Pt", "Pt", "Pt", "Pt", "Pt", "Pt", "Pt", "Pt", "Pt", "Pt", "Pt", "Pt", "Pt", "Pt", "Pt", "Pt", "Pt", "Pt", "Pt", "Pt", "Pt", "Pt", "Pt", "Pt", "Pt", "Pt", "Pt", "Pt", "Pt", "Pt", "Pt", "Pt"], "positions_angstrom": [[-0.494, 6.984, 5.547], [-4.87, 2.608, 5.547], [-4.87, 6.984, 5.547], [-4.87, 11.359, 5.547], [-0.494, 2.608, 5.547], [-2.69, 6.176, 5.5], [-2.69, 10.552, 5.5], [-7.066, 6.176, 5.5], [1.685, 6.176, 5.5], [-2.69, 1.8, 5.5], [-0.43, 4.792, 6.126], [-0.43, 9.167, 6.126], [-4.805, 4.792, 6.126], [-4.805, 9.167, 6.126], [-0.43, 0.416, 6.126], [-2.654, 8.328, 6.346], [-7.03, 3.952, 6.346], [1.721, 3.952, 6.346], [1.721, 8.328, 6.346], [-2.654, 3.952, 6.346], [-1.749, 6.091, 7.622], [-1.749, 10.467, 7.622], [-6.125, 6.091, 7.622], [2.627, 6.091, 7.622], [-1.749, 1.715, 7.622], [-3.975, 6.967, 7.635], [-3.975, 11.342, 7.635], [0.401, 2.591, 7.635], [0.401, 6.967, 7.635], [-3.975, 2.591, 7.635], [-1.778, 8.342, 8.458], [-6.154, 3.966, 8.458], [-6.154, 8.342, 8.458], [2.598, 8.342, 8.458], [-1.778, 3.966, 8.458], [-3.92, 4.831, 8.503], [-3.92, 9.207, 8.503], [-8.296, 4.831, 8.503], [0.456, 4.831, 8.503], [0.456, 9.207, 8.503], [-0.452, 7.01, 9.757], [-4.848, 2.651, 9.752], [-4.842, 7.014, 9.769], [-4.849, 11.397, 9.764], [-0.463, 2.653, 9.767], [-2.579, 6.122, 9.829], [-2.622, 10.53, 9.829], [-6.991, 6.133, 9.859], [1.777, 6.133, 9.863], [-2.597, 1.764, 9.838], [-0.38, 4.768, 10.669], [-0.408, 9.151, 10.61], [-4.8, 4.766, 10.648], [-4.766, 9.161, 10.655], [-0.423, 0.39, 10.663], [-2.611, 8.251, 10.664], [-7.046, 3.884, 10.708], [1.748, 3.887, 10.711], [1.731, 8.259, 10.69], [-2.633, 3.896, 10.688], [-1.687, 6.089, 11.951], [-1.729, 10.51, 11.912], [-6.119, 6.078, 11.961], [2.681, 6.132, 11.995], [-1.72, 1.758, 11.933], [-3.908, 6.905, 11.985], [-3.95, 11.341, 12.254], [0.42, 2.606, 12.169], [0.431, 6.977, 12.196], [-3.997, 2.627, 12.034], [-1.619, 8.35, 12.789], [-6.18, 3.904, 12.914], [-6.035, 8.335, 12.817], [2.599, 8.352, 12.899], [-1.723, 3.968, 12.891], [-3.929, 4.784, 12.786], [-3.829, 9.119, 12.732], [-8.335, 4.826, 12.791], [0.513, 4.791, 12.828], [0.459, 9.226, 12.709], [-0.786, 13.047, 14.992], [-1.396, 10.366, 14.582], [2.306, 16.536, 14.966], [1.816, 13.936, 14.939], [-2.845, 14.779, 14.793], [-3.436, 12.096, 14.803], [-4.101, 9.543, 15.12], [-0.254, 15.691, 14.246], [-4.855, 16.534, 14.858], [-5.481, 13.914, 14.89], [-6.11, 11.256, 14.78], [-2.32, 17.424, 15.019], [1.242, 11.265, 14.296], [-8.117, 13.028, 15.098], [-4.366, 19.21, 14.909], [0.246, 14.196, 17.274], [-0.305, 11.551, 17.209], [-0.93, 8.968, 17.314], [2.85, 15.072, 17.299], [-1.79, 15.925, 17.242], [-2.357, 13.324, 17.27], [-2.927, 10.726, 17.262], [0.8, 16.816, 17.329], [-3.864, 17.693, 17.334], [-4.405, 15.071, 17.254], [-4.986, 12.446, 17.258], [-1.233, 18.58, 17.351], [-6.473, 16.808, 17.236], [-7.011, 14.222, 17.269], [-7.628, 11.578, 17.325], [1.32, 15.389, 19.648], [0.736, 12.764, 19.648], [0.153, 10.138, 19.648], [-0.43, 7.513, 19.648], [-0.722, 17.14, 19.648], [-1.306, 14.514, 19.648], [-1.889, 11.889, 19.648], [-2.472, 9.263, 19.648], [-2.764, 18.89, 19.648], [-3.348, 16.264, 19.648], [-3.931, 13.639, 19.648], [-4.514, 11.014, 19.648], [-5.39, 18.015, 19.648], [-5.973, 15.389, 19.648], [-6.556, 12.764, 19.648], [-0.819, 13.056, 21.915], [-1.403, 10.43, 21.915], [2.39, 16.556, 21.915], [1.806, 13.931, 21.915], [-2.861, 14.806, 21.915], [-3.445, 12.18, 21.915], [-4.028, 9.555, 21.915], [-0.236, 15.681, 21.915], [-4.903, 16.556, 21.915], [-5.487, 13.931, 21.915], [-6.07, 11.305, 21.915], [-2.278, 17.431, 21.915], [1.223, 11.305, 21.915], [-8.112, 13.056, 21.915], [-4.32, 19.182, 21.915]]}, "structure_relaxed_by_DFT": {"cell_angstrom": [[4.376, 8.751, 0.0], [-8.751, 4.376, 0.0], [0.0, 0.0, 27.415]], "elements": ["Co", "Co", "Co", "Co", "Co", "Si", "Si", "Si", "Si", "Si", "Si", "Si", "Si", "Si", "Si", "Co", "Co", "Co", "Co", "Co", "Co", "Co", "Co", "Co", "Co", "Si", "Si", "Si", "Si", "Si", "Si", "Si", "Si", "Si", "Si", "Co", "Co", "Co", "Co", "Co", "Co", "Co", "Co", "Co", "Co", "Si", "Si", "Si", "Si", "Si", "Si", "Si", "Si", "Si", "Si", "Co", "Co", "Co", "Co", "Co", "Co", "Co", "Co", "Co", "Co", "Si", "Si", "Si", "Si", "Si", "Si", "Si", "Si", "Si", "Si", "Co", "Co", "Co", "Co", "Co", "Pt", "Pt", "Pt", "Pt", "Pt", "Pt", "Pt", "Pt", "Pt", "Pt", "Pt", "Pt", "Pt", "Pt", "Pt", "Pt", "Pt", "Pt", "Pt", "Pt", "Pt", "Pt", "Pt", "Pt", "Pt", "Pt", "Pt", "Pt", "Pt", "Pt", "Pt", "Pt", "Pt", "Pt", "Pt", "Pt", "Pt", "Pt", "Pt", "Pt", "Pt", "Pt", "Pt", "Pt", "Pt", "Pt", "Pt", "Pt", "Pt", "Pt", "Pt", "Pt", "Pt", "Pt", "Pt", "Pt", "Pt", "Pt", "Pt", "Pt"], "positions_angstrom": [[-0.494, 6.984, 5.547], [-4.87, 2.608, 5.547], [-4.87, 6.984, 5.547], [-4.87, 11.359, 5.547], [-0.494, 2.608, 5.547], [-2.69, 6.176, 5.5], [-2.69, 10.552, 5.5], [-7.066, 6.176, 5.5], [1.685, 6.176, 5.5], [-2.69, 1.8, 5.5], [-0.43, 4.792, 6.126], [-0.43, 9.167, 6.126], [-4.805, 4.792, 6.126], [-4.805, 9.167, 6.126], [-0.43, 0.416, 6.126], [-2.654, 8.328, 6.346], [-7.03, 3.952, 6.346], [1.721, 3.952, 6.346], [1.721, 8.328, 6.346], [-2.654, 3.952, 6.346], [-1.749, 6.091, 7.622], [-1.749, 10.467, 7.622], [-6.125, 6.091, 7.622], [2.627, 6.091, 7.622], [-1.749, 1.715, 7.622], [-3.975, 6.967, 7.635], [-3.975, 11.342, 7.635], [0.401, 2.591, 7.635], [0.401, 6.967, 7.635], [-3.975, 2.591, 7.635], [-1.778, 8.342, 8.458], [-6.154, 3.966, 8.458], [-6.154, 8.342, 8.458], [2.598, 8.342, 8.458], [-1.778, 3.966, 8.458], [-3.92, 4.831, 8.503], [-3.92, 9.207, 8.503], [-8.296, 4.831, 8.503], [0.456, 4.831, 8.503], [0.456, 9.207, 8.503], [-0.45, 7.011, 9.782], [-4.841, 2.653, 9.766], [-4.838, 7.009, 9.79], [-4.841, 11.394, 9.786], [-0.458, 2.652, 9.787], [-2.579, 6.13, 9.829], [-2.617, 10.53, 9.83], [-6.992, 6.145, 9.858], [1.771, 6.145, 9.857], [-2.596, 1.77, 9.846], [-0.388, 4.77, 10.672], [-0.402, 9.158, 10.612], [-4.808, 4.768, 10.65], [-4.777, 9.163, 10.646], [-0.422, 0.396, 10.658], [-2.608, 8.27, 10.673], [-7.04, 3.896, 10.695], [1.742, 3.9, 10.711], [1.733, 8.278, 10.697], [-2.629, 3.911, 10.684], [-1.691, 6.094, 11.961], [-1.713, 10.512, 11.918], [-6.122, 6.09, 11.977], [2.659, 6.14, 11.984], [-1.7, 1.767, 11.951], [-3.915, 6.912, 11.97], [-3.969, 11.348, 12.141], [0.432, 2.612, 12.184], [0.417, 6.987, 12.17], [-3.981, 2.635, 12.027], [-1.62, 8.356, 12.779], [-6.17, 3.887, 12.887], [-6.02, 8.34, 12.784], [2.628, 8.326, 12.856], [-1.727, 3.961, 12.856], [-3.924, 4.793, 12.786], [-3.824, 9.145, 12.723], [-8.321, 4.822, 12.791], [0.526, 4.814, 12.834], [0.475, 9.244, 12.733], [-0.768, 13.079, 14.955], [-1.385, 10.393, 14.555], [2.32, 16.57, 14.96], [1.85, 13.961, 14.884], [-2.811, 14.81, 14.728], [-3.414, 12.123, 14.791], [-4.084, 9.571, 15.082], [-0.22, 15.712, 14.236], [-4.834, 16.558, 14.805], [-5.473, 13.939, 14.82], [-6.09, 11.282, 14.773], [-2.295, 17.445, 14.978], [1.24, 11.286, 14.322], [-8.097, 13.055, 15.069], [-4.35, 19.251, 14.891], [0.252, 14.228, 17.211], [-0.289, 11.572, 17.154], [-0.932, 8.992, 17.255], [2.852, 15.095, 17.25], [-1.784, 15.95, 17.185], [-2.35, 13.345, 17.217], [-2.917, 10.75, 17.208], [0.788, 16.835, 17.281], [-3.863, 17.715, 17.269], [-4.386, 15.094, 17.168], [-4.977, 12.472, 17.195], [-1.241, 18.614, 17.294], [-6.464, 16.826, 17.167], [-6.994, 14.252, 17.216], [-7.624, 11.6, 17.281], [1.312, 15.374, 19.556], [0.728, 12.748, 19.556], [0.145, 10.123, 19.556], [-0.439, 7.498, 19.556], [-0.73, 17.124, 19.556], [-1.314, 14.499, 19.556], [-1.897, 11.873, 19.556], [-2.481, 9.248, 19.556], [-2.772, 18.874, 19.556], [-3.356, 16.249, 19.556], [-3.939, 13.624, 19.556], [-4.523, 10.998, 19.556], [-5.398, 17.999, 19.556], [-5.981, 15.374, 19.556], [-6.565, 12.748, 19.556], [-0.828, 13.04, 21.822], [-1.411, 10.415, 21.822], [2.381, 16.541, 21.822], [1.798, 13.915, 21.822], [-2.87, 14.79, 21.822], [-3.453, 12.165, 21.822], [-4.036, 9.54, 21.822], [-0.244, 15.666, 21.822], [-4.912, 16.541, 21.822], [-5.495, 13.915, 21.822], [-6.078, 11.29, 21.822], [-2.286, 17.416, 21.822], [1.214, 11.29, 21.822], [-8.12, 13.04, 21.822], [-4.328, 19.166, 21.822]]}, "notes_on_the_results": {"warnings": ["By PET-MAD's energies of known phases, these two would react, by 0.19 eV an atom. This is their contact before any new phase has grown."]}, "run_times": ["search of a film's placings with PET-MAD (140 atoms): 70 s on 16 vCPUs (AMD EPYC).", "r²SCAN+rVV10 relaxation of a slab, 5 runs (60 to 140 atoms): 93 to 1,175 s each on 16 vCPUs (Intel Xeon)."]}